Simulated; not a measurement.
{"formula": "Ca2Ge", "space_group": "Fm-3m", "property": "point defect", "of": {"defect": "C on Ge's site"}, "method": {"name": "HSE06 supercell at one k-point, with the atoms held where r²SCAN left them after a search in PBEsol, and corrected for its size", "program": "VASP 6.6.1, with our DFT code for the band gap and the permittivities, and pydefect 0.10.1 for the correction"}, "notes": ["An electron that might trap itself beside it wasn't sought. Only the nearest neighbours are listed, so longer bonds may be left out."], "caution": "Some of these results are doubtful; see the notes after them.", "structure": {"cell": {"a": 7.172}, "sites": [["Ca", "8c", 0.25, 0.25, 0.25], ["Ge", "4a", 0, 0, 0]], "relaxed_in": "r²SCAN", "starting_structure": "a calculated one from the Materials Project"}, "values": {"host_band_gap_eV": 1.03, "stable_charges": [0], "transition_levels": []}, "ground_state": {"method": "r²SCAN", "program": "our DFT code", "energy_above_hull_meV_per_atom": 0, "magnetic_order": "none"}, "notes_on_the_results": {"notes": ["Charges from +4 to −2 were calculated, in a supercell of 48 atoms whose images lie 12.4 Å apart. There, at one mean-value k-point, away from Γ, VASP relaxed 25 defect structures with PBEsol, and then, with r²SCAN, the best at each charge that the defect held. A relaxation stops, often at its first step in the second functional, once it is predicted to gain under 4 meV more in the first or 8 meV in the second, and that gain is counted. One that runs out of steps may have up to 50 meV left. The size correction (after Kumagai and Oba) uses a static permittivity of 15.9.", "VASP then ran HSE06 on five of the defect's structures and on the perfect cell, with the atoms held. Those are the states that were stable in r²SCAN or might become so, and the hybrid hasn't tested any other charge. The valence-band top is the perfect cell's highest level, moved by r²SCAN's step from its k-point to the true top, and the gap of 1.0 eV is HSE06's by our DFT code.", "A carrier is widely spread in the hybrid. In so small a cell its exchange with itself and the size correction then make its level too deep, so that isn't settled.", "A charge of +1 isn't counted, since its last carriers are probably the band's own, which only so small a cell holds near the defect.", "As the Fermi level rises through the gap, the defect's charge seems to go from +1 to 0. (+1/0) isn't settled, and came out 0.03 eV above the valence-band top and 1.00 eV below the conduction-band bottom. No negative state was found to be stable in the gap.", "Counting from the valence-band top, the study from r²SCAN's energies, in the same gap, has no level in the gap.", "At a charge of 0, it has 8 Ca at 2.90 to 2.98 Å, where Ge had 8 Ca at 3.11 Å. At a charge of +1, with one unpaired electron and 81% of the atoms' spin on eight Ge, it has 8 Ca at 2.86 to 3.08 Å, where Ge had 8 Ca at 3.11 Å.", "At a charge of +1 a carrier has a wide orbital, which in so small a cell gains up to 0.09 eV too much by exchange with itself, so it may be bound that much less.", "The remaining notes are on the crystal's structure and ground state.", "At its size, the gap in r²SCAN is typically 20 to 40% too narrow, by our tests, and can be under half the real one."], "on_the_method": {"known_error": "This sort of defect wasn't checked systematically, but donors' levels deeper than 0.1 eV were 0.3 eV from measured ones on average, and anion vacancies' 0.5 eV."}}, "run_times": {"this_property": ["Our DFT code, r²SCAN single point (3 atoms, 5×5×5 k-mesh): 4 s on 4 vCPUs (Intel Xeon).", "Our DFT code, HSE06 single point with band energies (3 atoms, 6×6×6 k-mesh, bands at 2 k-points): 12 s on 16 vCPUs (Intel Xeon).", "Our DFT code, r²SCAN single point with band energies (3 atoms, 6×6×6 k-mesh, bands at 4 k-points): 5 s on 4 vCPUs (Intel Xeon).", "Our DFT code, r²SCAN DFPT Γ-point phonons, permittivity and Born charges with their ground state (3 atoms, 6×6×6 k-mesh, further k-points of its own for the field's response): 25 s on 4 vCPUs (Intel Xeon).", "pydefect, finite-size charge corrections, 32 runs: 1 to 4 s each on 4 vCPUs, summing to 77 s.", "Its runs, timed or not, include those on the perfect crystal, and the semilocal search for the defect's structures."]}}